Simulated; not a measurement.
{"formula": "SrHgSnS4", "space_group": "Ama2", "property": "relaxed structure and formation energy", "method": {"name": "r²SCAN+rVV10", "program": "dft"}, "notes": ["A learned potential took the relaxation's first steps, and DFT finished it. No distortion of lower symmetry was looked for, except any that an order of spins or orbitals brings, so the crystal may be unstable against one.", "The values with spin–orbit coupling rest on a further run, with no atom moved. All the others leave it out.", "The hull is built from a list of measured and predicted phases of these elements, in the same method. Most of those were relaxed by a learned potential and then loosely by DFT, which in a few left the potential's cell as it was.", "A label such as S1 counts that element's sites, in the structure's order.", "Our list of phases has no other structure of this formula, so none was compared.", "The gap in r²SCAN+rVV10 is typically 20 to 30% too narrow, by our tests."], "structure": {"cell": {"a": 10.419, "b": 10.5, "c": 6.607}, "sites": [["Sr", "4a", 0, 0, 0], ["Hg", "4b", 0.25, 0.1732, 0.4568], ["Sn", "4b", 0.25, 0.2868, 0.9883], ["S", "4b", 0.25, 0.0866, 0.7988], ["S", "4b", 0.25, 0.4456, 0.7367], ["S", "8c", 0.0719, 0.2654, 0.2188]], "relaxed_in": "r²SCAN+rVV10", "before_relaxation": {"source": "a calculated one, made by putting other elements into a structure from the Materials Project or the Crystallography Open Database and relaxing it with the learned potential PET-OMat", "space_group": "Ama2", "cell": {"a": 10.661, "b": 10.703, "c": 6.648}, "sites": [["Sr", "4a", 0, 0, 0], ["Hg", "4b", 0.25, 0.1681, 0.4545], ["Sn", "4b", 0.25, 0.2868, 0.9905], ["S", "4b", 0.25, 0.0878, 0.8027], ["S", "4b", 0.25, 0.4443, 0.7371], ["S", "8c", 0.0738, 0.2636, 0.221]]}}, "values": {"formation_energy_eV_per_atom": -1.008, "energy_above_hull_meV_per_atom": 18, "cohesive_energy_eV_per_atom": 3.64, "band_gap_eV": 2.11, "gap_is_direct": false, "least_direct_gap_eV": 2.33, "density_g_per_cm3": 4.92, "volume_Å3_per_atom": 25.81, "magnetic_order": "none", "formation_energy_with_spin_orbit_eV_per_atom": -1.008, "band_gap_with_spin_orbit_eV": 2.09, "least_direct_gap_with_spin_orbit_eV": 2.33, "dimensions_of_bonding": 3, "is_polar": true, "nearest_neighbours_Å": {"Sn–S": 2.35, "Hg–S": 2.44, "Sr–S": 3.06}, "neighbours": {"Sr": "8 S at 3.06 to 3.23 Å", "Hg": "4 S (1 at 2.44, 2 at 2.62 and 1 at 2.80 Å) [HgS₄, with angles of 90, 99 and 134°]", "Sn": "4 S (1 at 2.35, 2 at 2.41 and 1 at 2.45 Å) [SnS₄ tetrahedron, angles 101 to 121°]", "S1": "1 Hg at 2.44 Å, 1 Sn at 2.45 Å (Hg–S–Sn 99°) and 2 Sr at 3.06 Å", "S2": "1 Sn at 2.35 Å, 1 Hg at 2.80 Å and 2 Sr at 3.09 Å", "S3": "1 Sn at 2.41 Å, 1 Hg at 2.62 Å (Sn–S–Hg 82°) and 2 Sr at 3.18 and 3.23 Å"}, "shortest_distances_of_other_pairs_Å": {"Hg–Sn": 3.32, "Sr–Sn": 3.98}, "lowest_mixture_of_other_formulas": [{"formula": "SrSnS3", "space_group": "Pnma", "share_of_atoms": 0.714, "formation_energy_eV_per_atom": -1.339, "structure_is_from": "the Materials Project"}, {"formula": "HgS", "space_group": "P3_221", "share_of_atoms": 0.286, "formation_energy_eV_per_atom": -0.242, "structure_is_from": "the Materials Project"}], "energy_above_that_mixture_meV_per_atom": 18}, "measured": ["Measured: band gap 2.72 eV (powder).", "Measured on SrHgSnS4 (orthorhombic): density 4.966 g/cm³ (calculated from X-ray cell)."], "notes_on_the_results": {"notes": ["Through its 8 S, Sr shares edges with 2 Sr, 2 Hg and 2 Sn, and corners with 4 Sr, 4 Hg and 4 Sn. Through its 4 S, Hg shares edges with 2 Sr and 1 Sn, and corners with 4 Sr and 2 Sn. Through its 4 S, Sn shares edges with 2 Sr and 1 Hg, and corners with 4 Sr and 2 Hg.", "The formation energy is relative to fcc Sr (ferromagnetic in r²SCAN+rVV10, unlike the real metal; the moments lower that metal by about 8 meV per Sr atom), solid Hg, grey Sn and orthorhombic S₈.", "No moments survive from a start with parallel spins.", "The band gap is indirect, from the zone-boundary point k = (0, 1, 0) to Γ. The least direct gap lies at Γ. Here k is in the reciprocal axes of the conventional cell."], "on_the_method": {"known_error": "On compounds with a large volume per atom in our tests, it missed measured formation enthalpies by 0.06 eV per atom and volumes by 1.7% on average. Its competing phases and elements may have used any of our builds. Put on one zero, their energies agreed within 0.13 meV per atom in nine of ten, but about one magnetic run in fifty ended in another state."}}, "run_times": {"relaxation_and_ground_state": ["The learned potential PET-MAD, first guess at the structure, which DFT may not use (14 atoms): 14 s on 4 vCPUs (AMD EPYC).", "r²SCAN+rVV10 single point, 3 runs (14 atoms): from 19 s (18 k-points) to 44 s (108 k-points) on 4 vCPUs (Intel Xeon), summing to 1.7 min.", "r²SCAN+rVV10 relaxation (14 atoms, 32 k-points, 5 steps): 14 s on 16 vCPUs (Intel Xeon).", "r²SCAN+rVV10 single point with band energies (14 atoms, 32 k-points, bands at 54 k-points): 7 s on 16 vCPUs (AMD EPYC).", "r²SCAN+rVV10 single point with band energies (14 atoms, 32 k-points, bands at 8 k-points): 27 s on 4 vCPUs (Intel Xeon).", "r²SCAN+rVV10+SOC single point with band energies (14 atoms, 18 k-points, bands at 11 k-points): 19 s on 16 vCPUs (Intel Xeon).", "Together these used 20 vCPU-minutes."]}}